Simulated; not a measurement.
{"material": "amorphous Sn₆₅Ge₂₈In₇ oxide", "family": "amorphous oxide semiconductors", "design": {"base": "Sn", "second": "In", "second_percent": 7, "third": "Ge", "third_percent": 28, "fourth": null, "fourth_percent": 0}, "nominal_atomic_percent": {"Ge": 9.44, "In": 2.36, "O": 66.27, "Sn": 21.92}, "method": "One cell of this glass, which learned potentials quenched from the melt and DFT then relaxed. One cell's values scatter about the glass's. Springs kept the hot anions from pairing. So fast a quench leaves more disorder than a real glass has, and the composition may really crystallise or unmix. VASP then calculated the cells in r²SCAN+rVV10 at one k-point, without spin. A cell counts as relaxed if no force is over 0.15 eV/Å. A learned potential proposes how the ions follow a strain or a field, and directions in which it slides are pinned. That can leave one cell's modulus a fifth too high. The moduli are Voigt's averages, an upper bound. Neighbours are counted within 1.32 times the cation's usual distance to its three nearest anions, and their means are over the cations. The mean bond length averages each kind of bond's median. The formation energy is from the elements' crystals and molecules, whose runs had their own cutoff and k-meshes, with no correction. The electrons' responses are plain r²SCAN's. ε∞ is from our DFT code, by perturbation theory on a 3×3×3 mesh, with the cells as VASP had relaxed them. The ions' part of κ is VASP's, with Born charges from a finite field at one k-point. The spectrum is VASP's, of independent electrons on a 3×3×3 mesh, with the empty bands raised by HSE06's shift. Tauc's line is fitted where α is 30,000 to 200,000 per cm, and no gap is given where it ends well below the cells' lowest transitions. The index is at 633 nm, from our DFT code's ε∞, with that spectrum's dispersion.", "check_against_measurements": {"summary": "Against measurements on dense films and bulk glasses of oxides and oxynitrides, this method's mean error, and its root-mean-square error in a change, were: density 1% low and 5% (45 cases); Young's modulus 18% low and 21% (29 cases); index 1% high and 3% (34 cases); dielectric constant κ 3% low and 37% (76 cases); Tauc gap 13% low and 23% (31 cases, and 1 with no value). Over amorphous materials of all sorts, they were 1% high and 2% for 50 bond lengths, and 1% high and 13% for 53 coordination numbers. No formation energy or thermal conductivity was compared. Those cases had ε∞ from VASP's finite field at one k-point, so the index and κ with our DFT code's ε∞ haven't been compared with measurements.", "properties": {"density": {"bar": "met", "least_change_taken_as_resolved": "12%"}, "Young's modulus": {"bar": "missed, with an error in a change of 21% (23% among films), against a bar of 11% and 64% for predicting no change", "least_change_taken_as_resolved": "26%"}, "refractive index": {"bar": "missed, with an error in a change of 4.1% among films, against a bar of 3.5% and 19% for predicting no change", "least_change_taken_as_resolved": "7%"}, "dielectric constant κ": {"bar": "missed, with an error in a change of 37% (45% among films), against a bar of 15% and 90% for predicting no change", "least_change_taken_as_resolved": "57%"}, "mean bond length": {"bar": "missed, with an error in a change of 2.7% among films, against a bar of 2% and 22% for predicting no change", "least_change_taken_as_resolved": "4%"}, "mean coordination number": {"bar": "missed, with an error in a change of 13% (15% among films), against a bar of 10% and 69% for predicting no change", "least_change_taken_as_resolved": "17%"}}}, "atoms_in_the_cell": {"Ge": 10, "In": 2, "O": 67, "Sn": 22}, "density_g_per_cm3": 5.986, "youngs_modulus_gpa": 120.378, "mean_coordination": 5.324, "mean_bond_length_angstrom": 2.011, "formation_energy_ev_per_atom": -1.711, "static_dielectric_constant": 13.871, "refractive_index": 2.063, "tauc_gap_ev": 2.432, "bulk_modulus_gpa": 92.945, "shear_modulus_gpa": 46.871, "electronic_dielectric_constant": 4.049, "hse06_gap_between_levels_at_gamma_ev": 2.268, "failures": [], "structure_from_the_learned_potential": {"cubic_cell_side_angstrom": 10.905, "positions_angstrom": {"Ge": [[5.335, 5.47, 9.782], [6.742, 7.06, 4.365], [4.249, 2.119, 3.524], [3.137, 4.697, 2.593], [1.399, 4.447, 6.917], [1.374, 1.017, 6.565], [10.846, 0.793, 1.464], [1.859, 7.563, 7.604], [8.107, 3.757, 3.709], [8.882, 6.405, 8.015]], "In": [[8.125, 3.45, 10.138], [0.97, 2.45, 9.629]], "O": [[9.207, 4.6, 0.749], [4.786, 0.506, 10.686], [0.356, 6.308, 1.158], [2.706, 1.361, 3.2], [8.245, 4.771, 8.244], [2.091, 6.791, 9.263], [0.34, 0.795, 5.178], [2.132, 2.607, 6.805], [6.94, 4.469, 2.629], [8.057, 6.83, 3.156], [0.709, 0.74, 8.17], [9.169, 0.634, 1.081], [0.727, 8.82, 7.888], [7.327, 7.667, 0.616], [3.026, 2.301, 9.524], [7.953, 7.905, 8.387], [0.246, 4.159, 5.643], [5.445, 9.365, 7.166], [7.661, 8.454, 5.026], [0.748, 10.38, 2.345], [3.517, 3.635, 1.212], [4.894, 1.678, 5.056], [3.012, 9.639, 9.287], [7.895, 4.287, 5.316], [9.901, 6.689, 9.432], [3.915, 8.815, 1.552], [7.264, 2.204, 8.58], [6.321, 6.333, 5.821], [9.583, 8.677, 1.376], [6.856, 2.399, 0.513], [6.874, 5.19, 10.616], [6.976, 9.96, 2.776], [4.26, 6.263, 10.86], [7.304, 10.357, 8.755], [0.62, 4.343, 8.504], [5.665, 7.554, 3.058], [7.087, 10.3, 0.332], [10.433, 7.528, 3.741], [5.31, 1.52, 2.226], [5.538, 6.227, 8.273], [5.276, 8.706, 10.159], [2.614, 10.808, 5.971], [0.927, 0.682, 10.869], [8.963, 2.1, 6.643], [1.85, 8.572, 3.551], [0.942, 4.024, 0.121], [1.48, 4.599, 3.207], [9.246, 10.384, 6.889], [9.301, 6.657, 6.355], [9.651, 4.668, 3.447], [3.467, 7.733, 7.096], [1.414, 8.623, 0.173], [3.114, 4.739, 7.375], [9.516, 10.47, 3.776], [3.701, 6.293, 4.791], [4.081, 9.717, 4.235], [0.073, 2.301, 2.271], [3.118, 6.389, 2.166], [4.152, 3.855, 3.766], [5.075, 3.717, 9.56], [9.824, 10.118, 9.6], [7.001, 0.059, 5.728], [8.126, 1.984, 3.582], [4.65, 0.917, 7.631], [9.75, 2.231, 9.575], [1.112, 6.317, 6.548], [5.419, 3.81, 6.79]], "Sn": [[7.365, 3.419, 6.983], [3.358, 8.028, 10.578], [7.741, 5.822, 1.384], [4.492, 6.04, 6.582], [5.037, 10.381, 9.031], [0.046, 4.242, 1.904], [0.571, 8.173, 1.973], [10.532, 5.92, 4.967], [2.024, 10.592, 3.962], [7.482, 9.324, 6.917], [8.991, 0.72, 5.213], [5.861, 9.022, 1.29], [8.344, 9.016, 10.301], [4.713, 2.395, 0.248], [0.595, 5.738, 10.092], [3.692, 7.777, 3.494], [7.34, 0.926, 1.814], [4.888, 10.78, 5.793], [0.994, 10.016, 9.507], [4.022, 2.859, 7.888], [8.713, 8.825, 3.226], [8.885, 0.838, 8.434]]}}, "structure_relaxed_by_dft": {"cubic_cell_side_angstrom": 10.877, "positions_angstrom": {"Ge": [[5.319, 5.459, 9.763], [6.733, 7.045, 4.354], [4.236, 2.128, 3.531], [3.121, 4.715, 2.615], [1.387, 4.423, 6.898], [1.376, 1.006, 6.549], [10.816, 0.787, 1.468], [1.857, 7.545, 7.563], [8.062, 3.744, 3.686], [8.856, 6.387, 7.99]], "In": [[8.095, 3.438, 10.102], [0.961, 2.442, 9.615]], "O": [[9.187, 4.569, 0.749], [4.78, 0.49, 10.677], [0.336, 6.288, 1.16], [2.689, 1.368, 3.216], [8.219, 4.753, 8.217], [2.089, 6.766, 9.229], [0.349, 0.78, 5.151], [2.13, 2.6, 6.791], [6.89, 4.464, 2.612], [8.05, 6.807, 3.146], [0.703, 0.737, 8.152], [9.143, 0.651, 1.066], [0.722, 8.8, 7.864], [7.306, 7.643, 0.621], [3.019, 2.29, 9.515], [7.934, 7.886, 8.37], [0.207, 4.122, 5.642], [5.431, 9.329, 7.139], [7.649, 8.449, 5.003], [0.761, 10.338, 2.331], [3.509, 3.637, 1.239], [4.883, 1.693, 5.068], [3.012, 9.616, 9.257], [7.85, 4.289, 5.292], [9.864, 6.673, 9.426], [3.895, 8.816, 1.543], [7.238, 2.186, 8.544], [6.323, 6.355, 5.835], [9.571, 8.66, 1.351], [6.826, 2.396, 0.503], [6.867, 5.183, 10.582], [6.951, 9.941, 2.77], [4.239, 6.235, 10.854], [7.285, 10.336, 8.723], [0.605, 4.333, 8.49], [5.658, 7.522, 3.032], [7.093, 10.269, 0.318], [10.41, 7.521, 3.736], [5.289, 1.518, 2.232], [5.513, 6.236, 8.261], [5.267, 8.667, 10.127], [2.62, 10.767, 5.961], [0.936, 0.675, 10.849], [8.959, 2.099, 6.614], [1.845, 8.545, 3.581], [0.962, 4.009, 0.135], [1.455, 4.622, 3.232], [9.238, 10.345, 6.855], [9.276, 6.638, 6.327], [9.61, 4.654, 3.43], [3.465, 7.714, 7.038], [1.408, 8.583, 0.171], [3.101, 4.728, 7.376], [9.501, 10.459, 3.735], [3.718, 6.265, 4.755], [4.094, 9.708, 4.207], [0.075, 2.289, 2.295], [3.067, 6.409, 2.161], [4.135, 3.866, 3.789], [5.069, 3.7, 9.54], [9.811, 10.083, 9.57], [6.991, 0.072, 5.711], [8.087, 1.971, 3.566], [4.637, 0.919, 7.618], [9.722, 2.221, 9.549], [1.11, 6.291, 6.506], [5.404, 3.824, 6.775]], "Sn": [[7.349, 3.404, 6.955], [3.35, 8.003, 10.548], [7.727, 5.801, 1.378], [4.49, 6.004, 6.56], [5.042, 10.353, 9.009], [0.047, 4.223, 1.906], [0.585, 8.139, 1.981], [10.51, 5.894, 4.941], [2.006, 10.569, 3.956], [7.467, 9.293, 6.897], [8.971, 0.715, 5.189], [5.844, 9.009, 1.276], [8.356, 8.97, 10.29], [4.684, 2.385, 0.259], [0.596, 5.722, 10.074], [3.697, 7.778, 3.488], [7.314, 0.927, 1.799], [4.88, 10.757, 5.781], [1.001, 9.987, 9.488], [4.015, 2.857, 7.876], [8.697, 8.806, 3.202], [8.87, 0.827, 8.404]]}}, "run_times": ["r²SCAN response to a field in our DFT code, 4 runs (98 to 103 atoms): 29 to 34 s each on one H100."]}